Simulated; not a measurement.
{"formula": "Cs2RbCu2F7", "space_group": "I4/mmm", "property": "relaxed structure and formation energy", "method": {"name": "r²SCAN+U (U = 3 eV on Cu)", "program": "dft", "known_error": "On oxides, oxysalts and halides of mono- and divalent Cu in our tests, each left out of the fit of its elements' energies, it missed measured formation enthalpies by 0.02 eV per atom on average. Its competing phases and elements may have used any of our builds. Put on one zero, their energies agreed within 0.13 meV per atom in nine of ten, but about one magnetic run in fifty ended in another state."}, "notes": ["A learned potential took the relaxation's first steps, and DFT finished it. No distortion of lower symmetry was looked for, except any that an order of spins or orbitals brings, so the crystal may be unstable against one.", "The hull is built from a list of measured and predicted phases of these elements, in the same method. Most of those were relaxed by a learned potential and then loosely by DFT, which in a few left the potential's cell as it was.", "The energies of the metals with a U, and of O₂, F₂ and Cl₂, each have a shift that is fitted to measured formation enthalpies.", "A label such as F1 counts that element's sites, in the structure's order.", "The formation energy is relative to bcc Cs, bcc Rb, Cu's fitted energy and F₂'s fitted energy.", "Our list of phases has no other structure of this formula, so none was compared.", "Its gap is called direct or indirect in the zone of the magnetic cell, which is twice as large as the crystal's primitive cell and folds its bands.", "In our tests on five chlorides and bromides, the gap in r²SCAN with a U was up to 1.5 eV too narrow. We have tested no fluoride, whose gap may be several eV too narrow.", "r²SCAN+U can choose the wrong magnetic order, or give one to a crystal that really has none."], "caution": "Some of these results are doubtful; see the notes after them.", "values": {"formation_energy_eV_per_atom": -2.47, "energy_above_hull_meV_per_atom": 31, "band_gap_eV": 1.99, "gap_is_direct": true, "least_direct_gap_eV": 1.99, "density_g_per_cm3": 5.06, "volume_Å3_per_atom": 16.71, "magnetic_order": "antiferromagnetic", "kind_of_order_is_decided_in_this_method": true, "net_moment_μB_per_formula_unit": 0.0, "dimensions_of_bonding": 3, "is_polar": false, "nearest_neighbours_Å": {"Cu–F": 1.89, "Rb–F": 2.88, "Cs–F": 2.97}, "neighbours": {"Cs": "9 F (4 at 2.97, 4 at 3.02 and 1 at 3.17 Å)", "Rb": "12 F (8 at 2.88 and 4 at 3.02 Å) [RbF₁₂ cuboctahedron]", "Cu": "6 F (1 at 1.89, 1 at 1.93 and 4 at 2.13 Å) [CuF₆ octahedron, uneven bonds]", "F1": "2 Cu at 1.93 Å (180° apart) and 4 Rb at 3.02 Å", "F2": "1 Cu at 1.89 Å and 5 Cs (4 at 3.02 and 1 at 3.17 Å)", "F3": "2 Cu at 2.13 Å (180° apart), 2 Rb at 2.88 Å and 2 Cs at 2.97 Å"}, "shortest_distances_of_other_pairs_Å": {"Rb–Cu": 3.59, "Cs–Cu": 3.66, "Cu–Cu": 3.87}, "lowest_mixture_of_other_formulas": [{"formula": "Cs2CuF4", "space_group": "Cmce", "share_of_atoms": 0.583, "formation_energy_eV_per_atom": -2.568, "structure_is_by_analogy": true}, {"formula": "RbCuF3", "space_group": "I4/mcm", "share_of_atoms": 0.417, "formation_energy_eV_per_atom": -2.406, "structure_is_from": "the Materials Project"}], "energy_above_that_mixture_meV_per_atom": 31}, "structure": {"cell": {"a": 4.27, "c": 21.997}, "sites": [["Cs", "4e", 0, 0, 0.182], ["Rb", "2a", 0, 0, 0], ["Cu", "4e", 0, 0, 0.412], ["F", "2b", 0, 0, 0.5], ["F", "4e", 0, 0, 0.3262], ["F", "8g", 0, 0.5, 0.088]], "relaxed_in": "r²SCAN+U (U = 3 eV on Cu)", "before_relaxation": {"source": "a calculated one from the Alexandria database", "space_group": "I4/mmm", "cell": {"a": 4.26, "c": 22.776}, "sites": [["Cs", "4e", 0, 0, 0.1829], ["Rb", "2a", 0, 0, 0], ["Cu", "4e", 0, 0, 0.4114], ["F", "2b", 0, 0, 0.5], ["F", "4e", 0, 0, 0.324], ["F", "8g", 0, 0.5, 0.0886]]}}, "notes_on_the_results": {"notes": ["Through its 6 F, Cu shares corners with 5 Cu (Cu–F–Cu 180°). That count leaves out Cs and Rb.", "In rougher runs, whose k-points may differ, another magnetic order lies only 2.9 meV per Cu above the one that is given, and has a gap in r²SCAN+U that is about 0.5 eV narrower.", "Occupations of the d shells' natural orbitals, out of 1 for each spin, with U = 3 eV on Cu: Cu, majority 1.00 × 3, 0.99 × 2 and minority 1.00 × 3, 0.99, 0.20.", "The electrons with a U may settle in several states, and this is the lowest that a search found in this cell."]}, "run_times": {"relaxation_and_ground_state": ["The learned potential PET-MAD, first guess at the structure, which DFT may not use (12 atoms): 17 s on 4 vCPUs (Intel Xeon).", "r²SCAN+U single point, 14 runs: from 5 s (12 atoms, 64 k-points, light settings) to 33 s (12 atoms, 200 k-points, spin-polarised) on 4 vCPUs (Intel Xeon), summing to 4.3 min.", "r²SCAN+U single point, 3 runs (24 atoms, spin-polarised): from 11 s (36 k-points, light settings) to 28 s (100 k-points) on 16 vCPUs (Intel Xeon), summing to 56 s.", "r²SCAN+U search for the lowest filling of the orbitals, 2 runs (spin-polarised, light settings): 25 s (12 atoms, 25 k-points) and 30 s (24 atoms, 9 k-points) on 4 vCPUs (Intel Xeon).", "r²SCAN+U relaxation (12 atoms, 49 k-points, spin-polarised, 6 steps): 28 s on 4 vCPUs (Intel Xeon).", "r²SCAN+U single point with band energies, 2 runs (24 atoms, 100 k-points, spin-polarised): 30 s (bands at 11 k-points) and 52 s (bands at 48 k-points) on 16 vCPUs (Intel Xeon).", "Together these used 61 vCPU-minutes."]}}